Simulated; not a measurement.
{"formula": "Ga2Te5", "space_group": "C2/m", "property": "Bader charges", "method": {"name": "r²SCAN+rVV10, with Bader's analysis of the density", "program": "our DFT code", "known_error": "In our tests on over 100 crystals, our DFT code's and VASP's mean charges of an element differed by 0.01 e in the median, and by about 0.3 e at most, in perchlorates, where our DFT code's match a calculation with all the electrons."}, "notes": ["Sites are numbered by element in the order of the structure's list, and are given only where an element's atoms differ by 0.05 e or more.", "A Bader charge is not an oxidation state: in a salt it's usually smaller, and in an alloy it also counts how the atoms share the space.", "Our own script averages the atoms' charges, and gives any maximum of the density on a bond between two like atoms of a non-metal or metalloid to those atoms.", "The values leave out spin–orbit coupling.", "The remaining notes are on the crystal's structure and ground state.", "Without spin–orbit coupling, a narrow gap in r²SCAN+rVV10 of a compound of Sb, Te, Hg or Tl can be too wide as well as too narrow."], "caution": "The crystal's structure or ground state is in some doubt; see the notes after the results.", "structure": {"cell": {"a": 13.363, "b": 4.172, "c": 9.955, "beta": 126.14}, "sites": [["Ga", "4i", 0.3773, 0, 0.5954], ["Te", "2a", 0, 0, 0], ["Te", "4i", 0.1819, 0, 0.6084], ["Te", "4i", 0.4085, 0, 0.1226]], "relaxed_in": "r²SCAN+rVV10", "starting_structure": "a calculated one from the Alexandria database"}, "values": {"mean_charges_e": {"Ga": 0.68, "Te": -0.27}, "charges_of_unlike_sites_e": {"Te1": 0.13, "Te2": -0.47, "Te3": -0.28}, "mean_basin_volumes_Å3": {"Ga": 17.5, "Te": 37.8}}, "ground_state": {"method": "r²SCAN+rVV10", "program": "our DFT code", "energy_above_hull_meV_per_atom": 7, "magnetic_order": "none"}, "notes_on_the_results": {"notes": ["The remaining notes are on the crystal's structure and ground state.", "The crystal lies 7 meV per atom above another structure of this formula, one from the Materials Project in space group I4/m."]}, "run_times": {"this_property": ["Our DFT code, r²SCAN+rVV10 single point with Bader charges (7 atoms, 180 k-points): 15 s on 4 vCPUs (AMD EPYC)."]}}